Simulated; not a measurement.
{"material": "amorphous Ge₃₀Te₇₀", "family": "selector and phase-change alloys", "design": {"base": "Te", "second": "Ge", "second_percent": 30, "third": null, "third_percent": 0, "fourth": null, "fourth_percent": 0}, "nominal_atomic_percent": {"Ge": 30.0, "Te": 70.0}, "method": "A learned potential (a NEP) cooled 6 melts of about 100 atoms (starting temperature 1200 K) at 0.7 K/ps, under 0.3 GPa, and another, PET-MAD, annealed them. r²SCAN+rVV10 then relaxed each glass's atoms and volume at 0 K. The melts were cooled under a load, which was chosen to bring six trial glasses near their measured densities. So fast a quench leaves more disorder than a real glass has, and the composition may really crystallise or unmix. VASP then calculated the cells in r²SCAN+rVV10 at one k-point, without spin. A cell counts as relaxed if no force is over 0.15 eV/Å. A learned potential proposes how the ions follow a strain or a field, and directions in which it slides are pinned. That can leave one cell's modulus a fifth too high. The moduli are Voigt's averages, an upper bound. Neighbours are counted within 0.4 Å of the sum of their covalent radii but not across four-membered rings, and their means are over the atoms. The mean bond length averages each kind of bond's median. The formation energy is from the elements' crystals and molecules, whose runs had their own cutoff and k-meshes, with no correction. The electrons' responses are plain r²SCAN's. The spectrum is of independent electrons on a finer mesh, with the empty bands raised by HSE06's shift. Tauc's line is fitted where α is 100,000 to 400,000 per cm. The index is at 1550 nm, from that spectrum alone. The index leaves out the defects' absorption, below the Tauc gap or under 0.25 eV in r²SCAN. A nearly gapless cell's index can be a fifth from the others'.", "check_against_measurements": {"summary": "Against measurements on chalcogenide films and glasses, this method's mean error, and its root-mean-square error in a change, were: density 3% low and 4% (32 cases, and 1 with no value); Young's modulus 14% low and 20% (32 cases); index 7% high and 11% (18 cases); dielectric constant κ 4% high and 24% (8 cases, and 2 with no value); Tauc gap 22% low and 29% (27 cases). Over amorphous materials of all sorts, they were 1% high and 2% for 50 bond lengths, and 1% high and 13% for 53 coordination numbers. Between like materials the Tauc gap did no better than predicting no change. There were too few cases to judge dielectric constant κ. No formation energy or thermal conductivity was compared.", "properties": {"density": {"bar": "met", "least_change_taken_as_resolved": "10%"}, "Young's modulus": {"bar": "missed, with an error in a change of 20%, against a bar of 13% and 44% for predicting no change", "least_change_taken_as_resolved": "22%"}, "refractive index": {"bar": "missed, with an error in a change of 11%, against a bar of 3.5% and 22% for predicting no change", "least_change_taken_as_resolved": "13%"}, "mean bond length": {"bar": "missed, with an error in a change of 2.7% among films, against a bar of 2% and 22% for predicting no change", "least_change_taken_as_resolved": "4%"}, "mean coordination number": {"bar": "missed, with an error in a change of 13% (15% among films), against a bar of 10% and 69% for predicting no change", "least_change_taken_as_resolved": "17%"}}, "failed": {"Tauc gap, between like materials": "an error in a change of 29%, against a bar of 9% and 24% for predicting no change"}}, "remarks": ["Tauc's line is fitted to the cells' mean r²SCAN spectrum of independent electrons, raised by that much, where α is 100,000 to 400,000 cm⁻¹."], "density_g_per_cm3": {"mean": 5.412, "standard_error": 0.039, "cells": 6}, "youngs_modulus_gpa": {"mean": 21.908, "standard_error": 0.678, "cells": 6}, "refractive_index": {"mean": 4.434, "standard_error": 0.111, "cells": 4}, "tauc_gap_ev": {"mean": 0.578, "standard_error": 0.06, "cells": 4}, "mean_coordination": {"mean": 2.69, "standard_error": 0.018, "cells": 6}, "mean_bond_length_angstrom": {"mean": 2.694, "standard_error": 0.01, "cells": 6}, "formation_energy_ev_per_atom": {"mean": 0.063, "standard_error": 0.003, "cells": 6}, "reuss_lower_bound_on_youngs_modulus_gpa": 20.37, "neighbours": {"Ge": {"Ge": {"number": 0.2, "median_distance_angstrom": 2.511}, "Te": {"number": 3.467, "median_distance_angstrom": 2.657}}, "Te": {"Ge": {"number": 1.486, "median_distance_angstrom": 2.657}, "Te": {"number": 0.786, "median_distance_angstrom": 2.855}}}, "spectrum": {"note": "Near and below the gap it includes the defect states that so fast a quench leaves.", "photon_energy_ev": [0.1, 0.6, 1.1, 1.6, 2.1, 2.6, 3.1, 3.6], "epsilon_2": [0.0, 4.152, 7.558, 13.065, 16.104, 15.647, 13.597, 12.255]}, "notes_on_the_results": {"remarks": ["Cell 1 gave no response to a field. Its gap in r²SCAN is under 0.25 eV, which is too narrow for a finite field.", "Cell 2 gave no response to a field. The electrons didn't reach self-consistency.", "Cell 4 gave no response to a field. Its gap in r²SCAN is under 0.25 eV, which is too narrow for a finite field.", "HSE06's highest filled and lowest empty levels at Γ, which may be a defect's, lie 0.37, 0.88, 0.77, 0.31 eV apart in the cells. It puts the six levels on each side of the gap 0.31 eV further apart, on average, than r²SCAN does.", "The cells' own indices are 4.603, 4.142, 4.403, 4.616, and those cells' mean density is 5.398 g/cm³.", "These cells' mean spectrum absorbs at the index's wavelength (α is about 40,000 cm⁻¹), so that figure is the real part."]}, "run_times": ["melt and quench on a learned NEP in LAMMPS, and an anneal on PET-MAD-S 1.6, 6 runs (100 atoms): 1,001 to 1,338 s each on 4 vCPUs (AMD EPYC).", "r²SCAN+rVV10 relaxation in VASP, 6 runs (100 atoms): 772 to 3,093 s each on 16 vCPUs (AMD EPYC, Intel Xeon).", "r²SCAN response to a field in VASP, with no result, 3 runs: 117 to 7,318 s each on 16 vCPUs (AMD EPYC, Intel Xeon).", "r²SCAN+rVV10 elastic constants in VASP, 6 runs (100 atoms): 783 to 1,484 s each on 16 vCPUs (AMD EPYC, Intel Xeon).", "HSE06 levels in VASP, 4 runs (100 atoms): 168 to 351 s each on 16 vCPUs (AMD EPYC, Intel Xeon).", "r²SCAN optical spectrum in VASP, 4 runs (100 atoms): 658 to 923 s each on 16 vCPUs (AMD EPYC).", "r²SCAN response to a field in VASP (100 atoms): 2,633 s on 16 vCPUs (AMD EPYC).", "r²SCAN+rVV10 force constants in VASP (100 atoms): 912 s on 16 vCPUs (AMD EPYC)."]}